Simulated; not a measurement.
{"material": "amorphous As₃₉S₄₀Se₂₁", "family": "selector and phase-change alloys", "design": {"base": "Se", "second": "As", "second_percent": 39, "third": "S", "third_percent": 40, "fourth": null, "fourth_percent": 0}, "nominal_atomic_percent": {"As": 39.0, "S": 40.0, "Se": 21.0}, "method": "One cell of this glass, which learned potentials quenched from the melt and DFT then relaxed. One cell's values scatter about the glass's. The melts were cooled under a load, which was chosen to bring six trial glasses near their measured densities. So fast a quench leaves more disorder than a real glass has, and the composition may really crystallise or unmix. VASP then calculated the cells in r²SCAN+rVV10 at one k-point, without spin. A cell counts as relaxed if no force is over 0.15 eV/Å. A learned potential proposes how the ions follow a strain or a field, and directions in which it slides are pinned. That can leave one cell's modulus a fifth too high. The moduli are Voigt's averages, an upper bound. Neighbours are counted within 0.4 Å of the sum of their covalent radii but not across four-membered rings, and their means are over the atoms. The mean bond length averages each kind of bond's median. The formation energy is from the elements' crystals and molecules, whose runs had their own cutoff and k-meshes, with no correction. The electrons' responses are plain r²SCAN's. The spectrum is of independent electrons on a finer mesh, with the empty bands raised by HSE06's shift. Tauc's line is fitted where α is 100,000 to 400,000 per cm. The index is at 1550 nm, from that spectrum alone. The index leaves out the defects' absorption, below the Tauc gap or under 0.25 eV in r²SCAN. A nearly gapless cell's index can be a fifth from the others'.", "check_against_measurements": {"summary": "Against measurements on chalcogenide films and glasses, this method's mean error, and its root-mean-square error in a change, were: density 3% low and 4% (32 cases, and 1 with no value); Young's modulus 14% low and 20% (32 cases); index 7% high and 11% (18 cases); dielectric constant κ 4% high and 24% (8 cases, and 2 with no value); Tauc gap 22% low and 29% (27 cases). Over amorphous materials of all sorts, they were 1% high and 2% for 50 bond lengths, and 1% high and 13% for 53 coordination numbers. Between like materials the Tauc gap did no better than predicting no change. There were too few cases to judge dielectric constant κ. No formation energy or thermal conductivity was compared.", "properties": {"density": {"bar": "met", "least_change_taken_as_resolved": "10%"}, "Young's modulus": {"bar": "missed, with an error in a change of 20%, against a bar of 13% and 44% for predicting no change", "least_change_taken_as_resolved": "22%"}, "refractive index": {"bar": "missed, with an error in a change of 11%, against a bar of 3.5% and 22% for predicting no change", "least_change_taken_as_resolved": "13%"}, "mean bond length": {"bar": "missed, with an error in a change of 2.7% among films, against a bar of 2% and 22% for predicting no change", "least_change_taken_as_resolved": "4%"}, "mean coordination number": {"bar": "missed, with an error in a change of 13% (15% among films), against a bar of 10% and 69% for predicting no change", "least_change_taken_as_resolved": "17%"}}, "failed": {"Tauc gap, between like materials": "an error in a change of 29%, against a bar of 9% and 24% for predicting no change"}}, "atoms_in_the_cell": {"As": 40, "S": 41, "Se": 21}, "density_g_per_cm3": 3.609, "youngs_modulus_gpa": 14.933, "mean_coordination": 2.392, "mean_bond_length_angstrom": 2.325, "formation_energy_ev_per_atom": -0.068, "static_dielectric_constant": 8.781, "refractive_index": 2.568, "tauc_gap_ev": 1.899, "bulk_modulus_gpa": 12.868, "shear_modulus_gpa": 5.715, "electronic_dielectric_constant": 6.533, "hse06_gap_between_levels_at_gamma_ev": 2.02, "failures": [], "structure_from_the_learned_potential": {"cubic_cell_side_angstrom": 13.943, "positions_angstrom": {"As": [[3.382, 2.657, 9.444], [4.924, 4.94, 0.91], [10.275, 8.673, 10.78], [5.045, 12.402, 6.078], [11.809, 10.714, 4.438], [10.763, 3.069, 0.141], [7.557, 3.982, 12.718], [11.26, 10.74, 7.585], [6.363, 9.748, 10.015], [1.687, 9.042, 2.248], [2.224, 7.544, 5.732], [10.946, 0.126, 1.783], [3.925, 7.67, 8.856], [1.591, 8.101, 11.214], [3.558, 0.731, 12.68], [1.346, 4.495, 7.247], [9.837, 7.517, 4.662], [12.273, 11.351, 9.815], [8.628, 8.042, 7.672], [2.561, 11.653, 4.134], [6.253, 10.277, 6.594], [13.215, 2.307, 11.745], [9.206, 13.942, 11.552], [1.142, 13.668, 10.027], [6.764, 1.073, 4.219], [8.406, 11.3, 1.479], [8.856, 2.707, 6.561], [12.92, 2.242, 5.808], [6.501, 12.423, 12.447], [1.494, 2.953, 1.006], [4.189, 8.244, 0.026], [1.421, 13.452, 1.526], [6.525, 2.067, 9.204], [7.609, 7.118, 0.3], [12.631, 8.051, 13.291], [12.423, 5.284, 4.792], [11.773, 10.846, 1.117], [13.94, 6.014, 1.934], [7.346, 9.786, 3.21], [5.354, 3.978, 4.587]], "S": [[3.528, 4.258, 7.846], [0.504, 11.615, 9.273], [5.241, 3.432, 10.51], [0.04, 1.216, 0.981], [13.026, 11.723, 2.841], [4.804, 1.852, 5.075], [8.048, 0.669, 6.083], [3.962, 4.096, 2.722], [13.797, 5.515, 10.897], [13.826, 4.437, 0.327], [12.87, 3.326, 3.762], [1.51, 7.255, 0.806], [3.74, 8.689, 11.786], [10.334, 5.439, 3.898], [6.999, 0.59, 11.787], [6.644, 6.044, 12.477], [13.701, 3.721, 9.972], [4.807, 11.96, 3.863], [1.702, 8.143, 8.932], [13.633, 9.537, 5.125], [4.626, 0.97, 8.562], [6.386, 6.301, 2.026], [10.44, 8.692, 13.023], [1.85, 5.86, 11.491], [1.81, 5.349, 5.179], [8.591, 11.751, 11.811], [12.979, 0.522, 10.372], [12.047, 12.243, 6.126], [4.412, 9.919, 8.905], [6.189, 3.12, 0.348], [9.132, 8.437, 2.7], [1.127, 2.354, 6.51], [9.338, 4.788, 0.015], [12.076, 7.175, 1.382], [4.264, 7.303, 6.651], [12.097, 4.132, 6.768], [11.522, 12.781, 13.941], [12.425, 9.075, 10.175], [10.982, 2.766, 11.829], [3.218, 10.089, 0.963], [13.484, 10.109, 13.782]], "Se": [[6.987, 3.819, 7.606], [10.169, 6.212, 8.245], [1.907, 12.95, 12.209], [8.17, 10.863, 5.203], [7.48, 3.32, 3.657], [9.474, 13.741, 9.113], [10.303, 6.287, 10.587], [6.398, 9.187, 13.755], [2.777, 11.633, 6.513], [1.668, 13.884, 3.889], [10.286, 1.905, 8.421], [9.474, 12.711, 3.118], [9.163, 1.373, 0.76], [3.401, 8.202, 3.74], [12.734, 8.801, 6.998], [6.581, 12.736, 0.923], [7.766, 6.901, 5.725], [3.603, 0.454, 1.124], [7.454, 11.205, 8.467], [6.977, 7.471, 9.271], [2.422, 2.873, 12.697]]}}, "structure_relaxed_by_dft": {"cubic_cell_side_angstrom": 14.004, "positions_angstrom": {"As": [[3.452, 2.787, 9.532], [4.92, 4.934, 0.907], [10.408, 8.827, 10.873], [5.146, 12.354, 6.245], [12.075, 10.678, 4.413], [10.659, 3.042, 0.07], [7.522, 4.046, 12.712], [11.295, 10.646, 7.578], [6.555, 9.567, 10.103], [1.692, 8.981, 2.311], [2.29, 7.585, 5.819], [10.866, 0.129, 1.687], [3.976, 7.642, 8.937], [1.669, 8.12, 11.307], [3.433, 0.733, 12.728], [1.307, 4.554, 7.28], [9.781, 7.399, 4.58], [12.263, 11.493, 9.778], [8.473, 8.057, 7.46], [2.706, 11.704, 4.165], [6.421, 10.246, 6.702], [13.151, 2.412, 11.84], [9.103, 0.01, 11.495], [1.028, 13.846, 10.172], [6.776, 1.023, 4.211], [8.364, 11.292, 1.485], [8.949, 2.621, 6.498], [12.948, 2.235, 5.849], [6.497, 12.36, 12.462], [1.415, 2.995, 1.039], [4.189, 8.308, 0.033], [1.43, 13.539, 1.618], [6.614, 2.241, 9.308], [7.598, 7.139, 0.321], [12.692, 8.108, 13.396], [12.397, 5.277, 4.86], [11.881, 10.941, 1.159], [13.941, 6.032, 1.989], [7.372, 9.793, 3.3], [5.434, 3.99, 4.571]], "S": [[3.497, 4.289, 7.837], [0.39, 11.905, 9.176], [5.317, 3.718, 10.467], [0.003, 1.225, 1.109], [13.124, 11.907, 2.836], [4.895, 1.876, 5.164], [8.085, 0.589, 6.052], [3.998, 4.064, 2.728], [13.922, 5.574, 11.033], [13.78, 4.454, 0.367], [12.98, 3.359, 3.819], [1.565, 7.166, 0.907], [3.788, 8.829, 11.853], [10.39, 5.376, 3.77], [6.859, 0.481, 11.749], [6.591, 6.117, 12.537], [13.762, 3.808, 10.081], [4.978, 12.037, 3.997], [1.775, 8.216, 9.024], [13.983, 9.795, 5.258], [4.718, 1.111, 8.678], [6.401, 6.259, 2.04], [10.503, 8.691, 13.129], [1.941, 5.868, 11.6], [1.834, 5.412, 5.221], [8.644, 11.808, 11.919], [12.914, 0.586, 10.514], [11.9, 12.213, 6.109], [4.609, 9.866, 8.986], [6.181, 3.124, 0.27], [9.137, 8.422, 2.66], [1.084, 2.398, 6.599], [9.291, 4.806, 13.997], [12.13, 7.273, 1.435], [4.331, 7.325, 6.723], [12.038, 4.075, 6.822], [11.571, 12.818, 13.959], [12.56, 9.287, 10.37], [10.925, 2.884, 11.804], [3.177, 10.092, 1.016], [13.569, 10.159, 13.875]], "Se": [[7.157, 3.851, 7.6], [10.582, 6.818, 8.108], [1.728, 13.031, 12.355], [8.278, 10.904, 5.231], [7.535, 3.251, 3.615], [9.424, 13.747, 9.054], [10.459, 6.451, 10.398], [6.403, 9.24, 13.928], [2.87, 11.527, 6.554], [1.826, 13.959, 3.972], [10.344, 1.809, 8.365], [9.495, 12.709, 3.063], [9.052, 1.299, 0.617], [3.445, 8.247, 3.814], [12.853, 8.823, 6.89], [6.533, 12.712, 0.91], [7.7, 6.726, 5.588], [3.576, 0.516, 1.116], [7.614, 11.114, 8.629], [7.109, 7.299, 9.226], [2.275, 2.862, 12.748]]}}, "run_times": ["melt and quench on a learned NEP in LAMMPS, and an anneal on PET-MAD-S 1.6, 6 runs (98 to 102 atoms): 779 to 1,226 s each on 4 vCPUs (AMD EPYC, Intel Xeon).", "r²SCAN+rVV10 relaxation in VASP, 6 runs (98 to 102 atoms): 413 to 1,302 s each on 16 vCPUs (AMD EPYC, Intel Xeon).", "r²SCAN response to a field in VASP, 4 runs (98 to 102 atoms): 949 to 1,928 s each on 16 vCPUs (AMD EPYC, Intel Xeon).", "r²SCAN+rVV10 force constants in VASP, 4 runs (98 to 102 atoms): 506 to 708 s each on 16 vCPUs (AMD EPYC, Intel Xeon).", "r²SCAN+rVV10 elastic constants in VASP, 6 runs (98 to 102 atoms): 616 to 1,120 s each on 16 vCPUs (AMD EPYC, Intel Xeon).", "HSE06 levels in VASP, 4 runs (98 to 102 atoms): 138 to 269 s each on 16 vCPUs (AMD EPYC).", "r²SCAN optical spectrum in VASP, 4 runs (98 to 102 atoms): 492 to 813 s each on 16 vCPUs (AMD EPYC)."]}